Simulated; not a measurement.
{"formula": "Ca2BiAs2", "space_group": "P4/mbm", "property": "optical response and colour of a metal", "method": {"name": "r²SCAN+rVV10", "program": "dft", "known_error": "In our tests on 21 metals, its reflectance near 633 nm missed the measured one by 4 percentage points in the median, but by 19 to 28 in copper, TiN and AuAl₂, and in an earlier test by 38 in VN."}, "notes": ["The spectrum is that of independent particles, without local fields or spin–orbit coupling. The free electrons' damping isn't calculated, but taken as 0.1 eV. The transitions between bands are smeared by 0.1 eV, and their lifetimes, which would smooth peaks and dips, are left out.", "A reflectance is a flat surface's at normal incidence, and the colour is that of its mirror reflection in daylight. They and ε are means over polarisations. The film is free-standing and has that mean ε, and the sunlight is AM1.5G. The sphere is far smaller than the wavelength, and a value for a range is a mean over photon energy. The dip is the lowest clear local minimum from 390 to 750 nm, and its place is only rough.", "The lowest plasmon is taken as the first energy at which ε₁ rises through zero with an ε₂ under 2, or under 5 if that zero is sharp. The strongest peak of energy loss can lie far higher."], "values": {"unscreened_plasma_energy_of_free_electrons_eV": 3.16, "least_unscreened_plasma_energy_over_polarisations_eV": 2.02, "polarisation_of_plasmon_and_onset": "along c", "lowest_plasmon_eV": 1.66, "interband_onset_eV": null, "width_of_clear_window_above_plasmon_eV": 0.0, "reflectance_percent": {"450 nm": 52, "550 nm": 46, "633 nm": 46, "650 nm": 45}, "permittivity_at_633_nm": {"ε1": -4.0, "ε2": 17}, "dip_in_reflectance": {"wavelength_nm": 570, "reflectance_percent": 45}, "interband_ε2": {"0.5 eV": 9.6, "0.75 eV": 27, "1 eV": 30, "1.25 eV": 38, "1.5 eV": 29, "2 eV": 16, "3 eV": 9.4, "5 eV": 8.6}, "plasmonic_quality_−ε1/ε2_at_633_nm": 0.23, "colour_CIELAB": {"L*": 74, "a*": 0, "b*": -4, "C*": 4}, "sunlight_absorbed_by_an_opaque_piece_percent": 43, "daylight_through_a_10_nm_film_percent": 30, "width_of_hyperbolic_range_eV": 0.39, "absorption_of_a_small_sphere_in_water_um2_per_um3": {"400 to 700 nm": 14, "700 to 1350 nm": 11}, "mean_interband_ε2_from_800_to_2500_nm": 29}, "structure": {"cell": {"a": 7.987, "c": 3.976}, "sites": [["Ca", "4g", 0.1459, 0.6459, 0], ["Bi", "2b", 0, 0, 0.5], ["As", "4h", 0.3398, 0.8398, 0.5]], "relaxed_in": "r²SCAN+rVV10", "starting_structure": "a calculated one from the Alexandria database"}, "ground_state": {"method": "r²SCAN+rVV10", "program": "dft", "energy_above_hull_meV_per_atom": 89, "magnetic_order": "none"}, "notes_on_the_results": {"notes": ["The free electrons' plasma energy is 3.16 eV (2.0 across c and 4.7 along c). The plasmon is given for light polarised along c, where the crystal conducts best. With the transitions between bands, the lowest plasmon lies at 1.66 eV, where that polarisation's ε₁ rises through zero and ε₂, with the free electrons' part, is 1.6. By axis, the lowest plasmons are: none under 8 eV (a zero at 0.30 eV is too damped) across c and 1.66 eV along c.", "Up to 8 eV, the mean ε₂ of the transitions between bands has local peaks of 40 at 1.3 eV and 9.9 at 4.7 eV. For light polarised along c, the ε₂ of the transitions between bands is already over 1 at 0.3 eV, the lowest energy that is looked at, so no onset is given. It is over 1 at the plasmon, so no clear window, in which it would stay under 1, opens there.", "At 633 nm, by axis, ε is −7.6 + 25i across c and 3.0 + 1.6i along c. Depending on the polarisation, it reflects 63% across c and 10% along c, a contrast of 53 points.", "Between 0.5 and 5 eV, a small sphere of it in water absorbs with its most prominent peak at 1.43 eV, where its cross-section for each volume is 29 μm² per μm³ and ε is −3.3 + 1.8i for the polarisation that absorbs most. By 5 eV that cross-section has risen further, to 57. The sphere's plasmon needs ε₁ near −3.5 and a small ε₂.", "From 0.37 eV to 0.76 eV the crystal is hyperbolic: ε₁ is negative for one polarisation and positive for another, and in both larger in size than ε₂. The loss matters least at 0.48 eV, where ε is 38 + 14i across c and −92 + 24i along c. Its lower end is set by the positive ε₁, and just beyond it ε is 15 + 17i across c. Its upper end is set by the positive ε₁, and just beyond it ε is 41 + 41i across c."]}, "run_times": {"this_property": ["r²SCAN+rVV10 single point with independent-particle optics (10 atoms, 224 k-points, 112-point k-mesh for the optics, 157 bands, k·p interpolation between the k-points): 1.9 min on 4 vCPUs (AMD EPYC)."]}}